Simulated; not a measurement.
{"formula": "In(SeO3)F", "space_group": "P-1", "property": "spin–orbit splittings at the band edges", "method": {"name": "r²SCAN with spin–orbit coupling", "program": "dft", "known_error": "In our tests on 11 semiconductors with no atom heavier than tellurium, r²SCAN's split-off energies were typically 5% under the measured ones (in Carrier and Wei, arXiv:cond-mat/0403409), while its gaps are usually too narrow, and its spin splittings have had only one test against measurement (Sakano et al., arXiv:1205.3005)."}, "notes": ["The bands, and so the gap, were made self-consistent with spin–orbit coupling, with no atom moved.", "The crystal has an inversion, which with time reversal keeps every level twofold, so no band's spins are split.", "Coordinates of k are in the reciprocal axes of the conventional cell.", "The remaining notes are on the crystal's structure and ground state.", "The gap in r²SCAN is typically 20 to 30% too narrow, by our tests."], "values": {"r²SCAN_gap_without_the_coupling_eV": 3.64, "r²SCAN_gap_with_the_coupling_eV": 3.64, "valence_top_at": "zone-boundary point k = (0.5, −0.5, 0)", "conduction_bottom_at": "Γ", "valence_spin_splitting_meV": 0, "valence_spin_splitting_coefficient_α_eV_Å": 0, "conduction_spin_splitting_meV": 0, "conduction_spin_splitting_coefficient_α_eV_Å": 0}, "structure": {"cell": {"a": 4.195, "b": 6.478, "c": 6.551, "alpha": 100.99, "beta": 100.52, "gamma": 90.28}, "sites": [["In", "2i", 0.0713, 0.1767, 0.2428], ["Se", "2i", 0.2013, 0.3326, 0.7885], ["O", "2i", 0.0172, 0.8438, 0.108], ["O", "2i", 0.1057, 0.5113, 0.2806], ["O", "2i", 0.2349, 0.1703, 0.5622], ["F", "2i", 0.4359, 0.8059, 0.7904]], "relaxed_in": "r²SCAN", "starting_structure": "a calculated one from the Open Quantum Materials Database"}, "ground_state": {"method": "r²SCAN", "program": "dft", "energy_above_hull_meV_per_atom": 0, "magnetic_order": "none"}, "notes_on_the_results": {"notes": ["Without the coupling, neither edge is a threefold level that lies clear of the other bands, so no split-off energy is given."]}, "run_times": {"this_property": ["r²SCAN+SOC single point with band energies (12 atoms, 60 k-points, with a search for the band edges over many further k-points): 14 s on 16 vCPUs (AMD EPYC)."]}}